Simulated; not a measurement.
{"material": "amorphous SiO₂/largely crystalline HfO₂ with an oxide layer of Mo", "family": "dipole layers between amorphous silica and largely crystalline hafnia", "design": {"dopant": "Mo", "codopant": null, "share": 50}, "added_cations_1e14_per_cm2": {"Mo": 7.26}, "method": "Learned potentials made this structure. NEP89 quenched the two films, and PET-MAD relaxed them, and then, with every mass set to 25 u, melted the middle of the stack at 5000 K, held it at 3200 K for 4.5 ps, cooled it to 1400 K in 9 ps and then to 100 K, and relaxed it. r²SCAN at 500 eV (PAW, Γ point, dipole correction) then relaxed it for up to 12 steps, towards 0.12 eV/Å. Atoms tagged 0 stayed where the potentials put them, and those tagged 2 moved as one body. The undoped stacks' and crystalline oxides' values were calculated beforehand in the DFT code, with the same PAW files. A threshold shift is the vacuum step of a blank, which is the same stack with a layer of HfO₂, less this stack's.", "check_against_measurements": "This method missed its check: for six elements, differences between mean shifts were 0.32 V off, where 0.25 was allowed and predicting no change gives 0.44. That supports a large change's direction, and not its size. The other quantities are unchecked. No measured shift was compared for Mo.", "limits": "There is no silicon channel, gate metal or fixed charge, and the layer was put at the interface by hand. The potentials have no explicit long-range electrostatics. PET-MAD's energies favour large dipoles more than r²SCAN's do, so it probably exaggerates differences between layers. The slab's free faces can set its gap. The melt's height is fixed by an assumed volume for each oxide, which the added thickness mostly repeats.", "note": "This is one small glass. Its step scatters from glass to glass by 0.6 to 1.2 V, depending on the layer, so only the mean of many is a prediction. A state's shares are as the DFT code divides it among the atoms, and another division would give other shares.", "zero_of_the_shifts": "The blank only adds HfO₂ to HfO₂, which should shift nothing, yet its vacuum step lies 0.26 ± 0.05 V from that of the stack with no layer, for an unknown cause. So the zero of these shifts is unsure by about that much, and those from the blank were mostly more negative than the measured ones. This layer's mean shift is negative from the blank and positive from the stack with no layer, so the calculation doesn't show which way it moves a threshold.", "threshold_shift_of_all_cells_V": {"mean": -0.252, "standard_error": 0.083, "cells": 124, "mean_from_the_stack_with_no_layer": 0.008}, "r2SCAN": {"vacuum_step_hafnia_less_silica_eV": -1.879, "slab_gap_eV": 1.909, "highest_filled_state_shares": {"O": 0.95, "Si": 0.04, "Hf": 0.0, "Mo": 0.0}, "lowest_empty_state_shares": {"O": 0.35, "Si": 0.0, "Hf": 0.06, "Mo": 0.58}, "threshold_shift_V": 0.903, "largest_force_left_eV_per_angstrom": 1.841, "dopants": {"Mo": {"effective_coordination_number": 4.11, "oxygen_bond_angstrom": 1.803, "share_of_its_oxygens_on_Si": 0.09, "share_of_its_oxygens_on_Hf": 0.74}}, "Si_O_Si_bridges": 46, "oxygens_on_one_Si": 4, "O_O_bonds": 0}, "structure_from_the_learned_potentials": {"cell_angstrom": [10.5, 10.5, 31.0], "elements": "O O O O O O Si O Si Si Si O O O O O Si Si Si O O O O O O Si Si Si O O O Si O O O O Si O O O O Si O O O O Si Si O O Si Si O O Si O O O O O Si Si Si Si O O O Si O O O Si O O Hf O O Hf O Hf O O O Hf O Hf O O O O Hf O Hf Hf Hf Hf O O O O O O Hf O O O Hf O Hf O O O O Hf O O Hf Hf O O O Hf O O Hf O Hf O O O Hf Hf O O O Hf Hf O O O O Hf O O O Mo O O O O O O O O O O O Mo Mo Mo O O O O O O O Mo O Mo Mo O Mo O O O", "tags": "10111001101101000101001001100010000101111001000010001111001111100101010121112212222122111221211121121122211112112222121221122112211122122111222111111111111111111111111111111111", "positions_angstrom": [[7.531, 2.466, 9.994], [5.072, 6.774, 6.604], [6.281, 5.214, 9.144], [8.914, 3.113, 11.953], [1.3, 8.595, 12.103], [7.881, 7.636, 6.266], [1.552, 8.604, 6.609], [7.502, 6.404, 13.315], [4.714, 5.379, 9.637], [4.148, 9.952, 6.442], [8.177, 10.259, 11.616], [5.038, 6.866, 10.3], [2.979, 3.093, 6.511], [1.175, 2.735, 11.095], [3.766, 5.393, 8.333], [9.77, 1.144, 8.698], [4.413, 2.364, 6.742], [8.219, 7.211, 12.188], [8.202, 1.289, 9.102], [4.152, 4.352, 10.727], [1.189, 4.68, 8.093], [5.832, 3.13, 6.434], [1.754, 0.588, 12.352], [2.469, 7.542, 7.474], [9.342, 5.638, 5.546], [0.887, 7.093, 11.661], [2.482, 1.798, 11.571], [9.357, 4.074, 5.992], [6.7, 7.83, 8.458], [0.802, 9.751, 7.472], [1.001, 6.703, 10.059], [0.252, 5.694, 8.954], [4.373, 0.968, 5.894], [9.897, 6.681, 7.953], [2.63, 5.498, 6.011], [7.842, 6.837, 10.618], [3.447, 0.871, 8.896], [7.35, 1.031, 12.237], [0.765, 9.915, 10.057], [6.11, 3.376, 12.177], [0.244, 4.228, 13.0], [7.42, 2.819, 6.714], [1.883, 1.278, 8.712], [4.13, 4.998, 13.334], [0.444, 3.66, 5.904], [4.423, 2.023, 8.331], [1.805, 4.212, 6.636], [0.62, 0.262, 8.712], [7.773, 8.826, 12.198], [3.784, 10.035, 8.034], [9.432, 7.019, 6.413], [6.34, 7.835, 6.88], [3.48, 2.646, 12.522], [10.108, 4.644, 10.124], [6.584, 6.766, 9.669], [4.096, 7.561, 13.947], [8.34, 2.939, 5.306], [7.462, 1.465, 7.647], [2.035, 6.271, 12.512], [3.503, 1.037, 10.513], [4.533, 3.852, 12.234], [10.37, 3.694, 11.429], [3.144, 6.243, 13.691], [3.541, 6.37, 7.059], [8.438, 3.956, 7.39], [7.965, 10.417, 9.984], [2.795, 9.296, 5.736], [7.41, 2.544, 11.624], [5.598, 9.187, 6.316], [9.737, 10.451, 12.031], [0.24, 7.899, 5.87], [0.743, 10.03, 11.67], [7.818, 3.053, 23.676], [8.192, 5.212, 17.596], [4.805, 4.834, 20.455], [8.505, 3.331, 19.799], [7.817, 10.054, 23.676], [3.979, 1.299, 24.173], [0.862, 3.567, 21.192], [1.314, 6.548, 25.268], [7.861, 1.301, 25.633], [10.346, 6.55, 23.874], [10.345, 3.05, 23.876], [7.479, 6.486, 21.576], [2.608, 4.799, 25.644], [1.314, 3.048, 25.269], [9.206, 8.578, 22.071], [5.763, 3.072, 20.142], [4.758, 10.293, 13.545], [7.861, 4.8, 25.631], [6.568, 3.048, 25.263], [8.047, 0.774, 18.008], [9.231, 4.799, 24.16], [7.444, 3.109, 21.526], [1.747, 2.903, 17.535], [4.961, 8.335, 20.379], [0.168, 1.299, 25.689], [8.913, 4.785, 21.957], [10.248, 1.597, 14.166], [5.422, 1.298, 25.694], [3.257, 6.722, 20.141], [10.08, 9.271, 17.281], [1.314, 10.048, 25.269], [0.167, 4.8, 25.69], [2.568, 6.552, 23.687], [8.639, 6.388, 19.896], [4.942, 1.189, 20.287], [10.288, 1.623, 17.461], [3.255, 9.928, 18.068], [10.344, 10.048, 23.877], [0.81, 10.384, 19.506], [7.821, 8.072, 17.891], [5.092, 10.048, 23.881], [6.568, 6.547, 25.262], [2.609, 1.302, 25.645], [5.421, 8.297, 25.694], [0.095, 10.058, 21.463], [9.231, 1.299, 24.161], [6.262, 9.987, 19.962], [2.566, 3.053, 23.685], [7.819, 6.552, 23.676], [10.076, 4.84, 20.153], [9.187, 1.02, 22.031], [2.609, 8.301, 25.642], [3.98, 8.298, 24.171], [2.176, 8.01, 17.509], [8.638, 2.943, 17.747], [5.421, 4.798, 25.694], [7.86, 8.3, 25.63], [6.567, 8.31, 21.792], [7.627, 10.031, 21.575], [6.427, 9.84, 17.796], [0.167, 8.297, 25.691], [5.092, 3.048, 23.881], [4.923, 8.556, 18.275], [6.568, 10.047, 25.263], [9.232, 8.298, 24.16], [3.913, 8.055, 22.11], [3.449, 4.72, 21.962], [3.948, 1.594, 22.031], [5.093, 6.548, 23.879], [3.979, 4.798, 24.172], [2.566, 10.055, 23.686], [6.351, 4.78, 21.884], [1.422, 1.16, 21.816], [1.498, 6.542, 16.85], [3.486, 9.668, 15.904], [3.074, 2.74, 19.947], [0.192, 6.49, 18.711], [3.631, 10.009, 20.065], [6.664, 3.016, 17.247], [5.437, 5.166, 15.753], [2.261, 1.045, 17.678], [6.555, 1.27, 21.672], [2.166, 5.151, 17.64], [4.769, 5.01, 18.432], [9.01, 3.509, 15.714], [4.705, 9.144, 14.754], [10.334, 3.22, 14.533], [8.967, 6.723, 17.942], [6.19, 9.367, 15.806], [4.959, 0.689, 18.111], [0.079, 3.799, 18.455], [5.893, 6.522, 20.23], [10.176, 6.698, 16.393], [9.861, 6.966, 12.164], [1.237, 3.372, 15.644], [5.187, 4.056, 16.993], [0.894, 5.963, 21.333], [9.885, 0.048, 18.36], [2.318, 6.941, 21.655], [3.68, 3.126, 16.746], [2.318, 2.661, 21.626], [9.012, 9.943, 19.996], [2.265, 6.262, 15.162], [1.428, 8.465, 21.566]]}, "structure_after_r2SCAN": {"cell_angstrom": [10.5, 10.5, 31.0], "elements": "O O O O O O Si O Si Si Si O O O O O Si Si Si O O O O O O Si Si Si O O O Si O O O O Si O O O O Si O O O O Si Si O O Si Si O O Si O O O O O Si Si Si Si O O O Si O O O Si O O Hf O O Hf O Hf O O O Hf O Hf O O O O Hf O Hf Hf Hf Hf O O O O O O Hf O O O Hf O Hf O O O O Hf O O Hf Hf O O O Hf O O Hf O Hf O O O Hf Hf O O O Hf Hf O O O O Hf O O O Mo O O O O O O O O O O O Mo Mo Mo O O O O O O O Mo O Mo Mo O Mo O O O", "tags": "10111001101101000101001001100010000101111001000010001111001111100101010121112212222122111221211121121122211112112222121221122112211122122111222111111111111111111111111111111111", "positions_angstrom": [[7.616, 2.507, 9.978], [5.072, 6.774, 6.604], [6.316, 5.23, 9.13], [9.017, 3.156, 11.947], [0.954, 8.522, 12.215], [7.881, 7.636, 6.266], [1.552, 8.604, 6.609], [6.993, 7.001, 13.411], [4.739, 5.328, 9.602], [4.148, 9.952, 6.442], [8.263, 10.4, 11.579], [4.985, 6.818, 10.281], [2.979, 3.093, 6.511], [1.23, 2.558, 11.064], [3.766, 5.393, 8.333], [9.77, 1.144, 8.698], [4.413, 2.364, 6.742], [8.107, 7.334, 12.272], [8.202, 1.289, 9.102], [4.204, 4.215, 10.614], [1.189, 4.68, 8.093], [5.832, 3.13, 6.434], [1.96, 0.382, 12.277], [2.469, 7.542, 7.474], [9.342, 5.638, 5.546], [0.703, 7.002, 11.746], [2.574, 1.677, 11.543], [9.357, 4.074, 5.992], [6.7, 7.83, 8.458], [0.802, 9.751, 7.472], [0.82, 6.74, 10.116], [0.252, 5.694, 8.954], [4.373, 0.968, 5.894], [9.897, 6.681, 7.953], [2.63, 5.498, 6.011], [7.717, 6.879, 10.734], [3.447, 0.871, 8.896], [7.428, 1.12, 12.238], [0.824, 9.854, 10.019], [6.2, 3.409, 12.097], [0.521, 4.169, 12.856], [7.42, 2.819, 6.714], [1.883, 1.278, 8.712], [4.227, 4.92, 13.159], [0.444, 3.66, 5.904], [4.423, 2.023, 8.331], [1.805, 4.212, 6.636], [0.62, 0.262, 8.712], [7.963, 8.971, 12.171], [3.784, 10.035, 8.034], [9.432, 7.019, 6.413], [6.34, 7.835, 6.88], [3.563, 2.55, 12.477], [10.183, 4.558, 10.087], [6.536, 6.781, 9.682], [4.265, 7.475, 13.368], [8.34, 2.939, 5.306], [7.462, 1.465, 7.647], [2.014, 6.261, 12.408], [3.606, 0.974, 10.484], [4.606, 3.752, 12.126], [10.48, 3.603, 11.367], [3.301, 6.214, 13.393], [3.541, 6.37, 7.059], [8.438, 3.956, 7.39], [7.927, 10.438, 9.967], [2.795, 9.296, 5.736], [7.52, 2.609, 11.601], [5.598, 9.187, 6.316], [9.82, 10.72, 11.895], [0.24, 7.899, 5.87], [0.758, 10.011, 11.628], [8.77, 2.542, 23.117], [8.806, 4.742, 17.305], [5.703, 4.454, 19.796], [9.366, 2.803, 19.375], [8.77, 9.543, 23.117], [4.931, 0.788, 23.614], [1.697, 3.054, 20.868], [2.266, 6.037, 24.709], [8.814, 0.79, 25.074], [11.298, 6.039, 23.315], [11.297, 2.539, 23.317], [8.362, 6.05, 21.075], [3.561, 4.288, 25.085], [2.266, 2.537, 24.71], [10.159, 8.034, 21.508], [6.583, 2.618, 19.636], [5.433, 9.993, 13.228], [8.813, 4.289, 25.072], [7.521, 2.536, 24.704], [9.014, 0.196, 17.506], [10.184, 4.288, 23.601], [8.234, 2.704, 21.043], [2.783, 2.471, 17.236], [5.925, 7.9, 19.843], [1.12, 0.787, 25.13], [9.771, 4.286, 21.468], [10.838, 1.494, 14.0], [6.374, 0.786, 25.135], [4.244, 6.196, 19.556], [11.078, 8.827, 16.5], [2.267, 9.536, 24.71], [1.119, 4.289, 25.131], [3.52, 6.041, 23.128], [9.537, 5.876, 19.46], [5.94, 0.666, 19.722], [11.22, 1.109, 17.032], [4.081, 9.434, 17.594], [11.296, 9.537, 23.318], [1.867, 9.647, 18.798], [8.673, 7.673, 17.44], [6.044, 9.537, 23.322], [7.52, 6.036, 24.703], [3.561, 0.791, 25.086], [6.373, 7.786, 25.135], [1.115, 9.46, 20.839], [10.184, 0.788, 23.602], [7.249, 9.517, 19.436], [3.519, 2.542, 23.126], [8.771, 6.041, 23.116], [10.983, 4.312, 19.732], [10.223, 0.406, 21.486], [3.561, 7.79, 25.083], [4.933, 7.787, 23.612], [3.029, 7.534, 17.318], [9.497, 2.306, 17.418], [6.373, 4.287, 25.134], [8.813, 7.789, 25.071], [7.506, 7.876, 21.283], [8.649, 9.559, 21.003], [7.31, 9.374, 17.207], [1.119, 7.786, 25.132], [6.044, 2.537, 23.322], [5.831, 8.098, 17.79], [7.521, 9.536, 24.704], [10.184, 7.787, 23.601], [4.885, 7.499, 21.559], [4.374, 4.316, 21.378], [4.871, 1.194, 21.427], [6.045, 6.036, 23.32], [4.931, 4.287, 23.613], [3.519, 9.543, 23.127], [7.175, 4.381, 21.333], [2.396, 0.611, 21.095], [2.253, 6.091, 16.723], [4.548, 8.981, 15.57], [3.781, 2.422, 19.29], [1.01, 5.973, 18.314], [4.592, 9.549, 19.614], [7.576, 2.317, 16.879], [6.53, 4.182, 15.018], [3.198, 0.595, 17.14], [7.536, 0.792, 21.132], [3.134, 4.734, 17.33], [5.848, 4.543, 17.762], [9.756, 3.298, 15.59], [5.658, 8.632, 14.205], [11.044, 3.1, 14.398], [9.669, 6.214, 17.529], [7.137, 9.127, 15.272], [5.849, 0.237, 17.67], [1.013, 3.258, 18.101], [6.863, 6.101, 19.634], [10.848, 6.096, 16.07], [9.683, 6.716, 12.34], [2.041, 3.198, 15.358], [6.19, 3.402, 16.435], [1.871, 5.433, 20.751], [10.882, -0.543, 17.73], [3.328, 6.35, 21.105], [4.603, 2.615, 16.262], [3.225, 2.158, 21.03], [10.061, 9.391, 19.424], [2.709, 6.109, 14.948], [2.411, 7.885, 21.08]]}, "run_times": ["melt and quench of 2 cells with the learned potential PET-MAD, 64 runs (176 atoms): 2,245 to 7,920 s each on 4 vCPUs (AMD EPYC, Intel Xeon).", "r²SCAN relaxation, 128 runs (176 atoms): 134 to 1,519 s each on 16 vCPUs (AMD EPYC, Intel Xeon).", "HSE06 single point, 4 runs (176 atoms): 613 to 1,022 s each on 16 vCPUs (AMD EPYC, Intel Xeon)."]}